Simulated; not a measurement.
{"formula": "Cu4Al", "space_group": "I4/m", "property": "Bader charges", "method": {"name": "r²SCAN, with Bader's analysis of the density", "program": "our DFT code", "known_error": "In our tests on over 100 crystals, our DFT code's and VASP's mean charges of an element differed by 0.01 e in the median, and by about 0.3 e at most, in perchlorates, where our DFT code's match a calculation with all the electrons."}, "notes": ["A Bader charge is not an oxidation state: in a salt it's usually smaller, and in an alloy it also counts how the atoms share the space.", "Our own script averages the atoms' charges, and gives any maximum of the density on a bond between two like atoms of a non-metal or metalloid to those atoms.", "Electrons between the atoms, as in an electride, count as an atom's unless the density has a maximum there."], "values": {"mean_charges_e": {"Cu": -0.41, "Al": 1.65}, "mean_basin_volumes_Å3": {"Cu": 13.2, "Al": 7.0}}, "structure": {"cell": {"a": 5.761, "c": 3.595}, "sites": [["Cu", "8h", 0.1979, 0.3988, 0], ["Al", "2a", 0, 0, 0]], "relaxed_in": "r²SCAN", "starting_structure": "a calculated one from the Alexandria database"}, "ground_state": {"method": "r²SCAN", "program": "our DFT code", "energy_above_hull_meV_per_atom": 6, "magnetic_order": "none"}, "notes_on_the_results": {"notes": ["The remaining notes are on the crystal's structure and ground state.", "The crystal's relaxation began in space group C2/m with 5 atoms in the primitive cell, and ended within 0.03 Å of the higher symmetry of space group I4/m."]}, "run_times": {"this_property": ["Our DFT code, r²SCAN single point with Bader charges (5 atoms, 1,440 k-points): 14 s on 4 vCPUs (AMD EPYC)."]}}